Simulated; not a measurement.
{"formula": "Pt2Ag2Au3", "space_group": "C2/m", "property": "relaxed structure and formation energy", "method": {"name": "r²SCAN", "program": "dft", "known_error": "On alloys and other crystals with few anions or none in our tests, it missed measured formation enthalpies by 0.05 eV per atom and volumes by 1.5% on average. Its competing phases and elements may have used any of our builds. Put on one zero, their energies agreed within 0.13 meV per atom in nine of ten, but about one magnetic run in fifty ended in another state."}, "notes": ["A learned potential took the relaxation's first steps, and DFT finished it. No distortion of lower symmetry was looked for, except any that an order of spins or orbitals brings, so the crystal may be unstable against one.", "The values with spin–orbit coupling rest on a further run, with no atom moved. All the others leave it out.", "The hull is built from a list of measured and predicted phases of these elements, in the same method. Most of those were relaxed by a learned potential and then loosely by DFT, which in a few left the potential's cell as it was.", "In our tests the cohesive energies of 22 transition metals missed by 0.4 eV per atom on average, and a compound carries its elements' errors in proportion.", "The states at the Fermi level are averaged over about 0.1 eV.", "A label such as Au1 counts that element's sites, in the structure's order.", "The formation energy is relative to fcc Pt, fcc Ag and fcc Au.", "Our list of phases has no other structure of this formula, so none was compared."], "structure": {"cell": {"a": 9.634, "b": 2.84, "c": 8.607, "beta": 95.96}, "sites": [["Pt", "4i", 0.287, 0, 0.1349], ["Ag", "4i", 0.423, 0, 0.7132], ["Au", "2a", 0, 0, 0], ["Au", "4i", 0.1421, 0, 0.5822]], "relaxed_in": "r²SCAN", "before_relaxation": {"source": "a calculated one from the Alexandria database", "space_group": "C2/m", "cell": {"a": 9.682, "b": 2.874, "c": 8.693, "beta": 96.04}, "sites": [["Pt", "4i", 0.2873, 0, 0.1347], ["Ag", "4i", 0.4232, 0, 0.7142], ["Au", "2a", 0, 0, 0], ["Au", "4i", 0.1421, 0, 0.582]]}}, "values": {"formation_energy_eV_per_atom": -0.044, "energy_above_hull_meV_per_atom": 13, "cohesive_energy_eV_per_atom": 3.95, "band_gap_eV": 0.0, "states_at_fermi_level_per_eV_per_atom": 0.37, "unenhanced_sommerfeld_coefficient_mJ_per_K2_per_mol_of_atoms": 0.87, "density_g_per_cm3": 16.97, "volume_Å3_per_atom": 16.73, "magnetic_order": "none", "formation_energy_with_spin_orbit_eV_per_atom": -0.04, "band_gap_with_spin_orbit_eV": 0.0, "states_at_fermi_level_with_spin_orbit_per_eV_per_atom": 0.39, "dimensions_of_bonding": 3, "is_polar": false, "nearest_neighbours_Å": {"Pt–Pt": 2.75, "Ag–Au": 2.82, "Au–Au": 2.84}, "neighbours": {"Pt": "4 Pt (2 at 2.75 and 2 at 2.84 Å), 5 Au (4 at 2.84 and 1 at 2.89 Å) and 3 Ag (2 at 2.89 and 1 at 2.96 Å) [cuboctahedron]", "Ag": "7 Au at 2.82 to 2.92 Å, 2 Ag at 2.84 Å and 3 Pt (2 at 2.89 and 1 at 2.96 Å) [cuboctahedron]", "Au1": "2 Au at 2.84 Å, 6 Pt (4 at 2.84 and 2 at 2.89 Å) and 4 Ag at 2.88 Å [cuboctahedron]", "Au2": "5 Ag (1 at 2.82, 2 at 2.87 and 2 at 2.92 Å), 5 Au (2 at 2.84, 1 at 2.95 and 2 at 2.99 Å) and 2 Pt at 2.84 Å [cuboctahedron]"}, "lowest_mixture_of_other_formulas": [{"formula": "AgAu3", "space_group": "Pm-3m", "share_of_atoms": 0.571, "formation_energy_eV_per_atom": -0.06, "structure_is_from": "the Materials Project"}, {"formula": "PtAg", "space_group": "R-3m", "share_of_atoms": 0.286, "formation_energy_eV_per_atom": -0.082, "structure_is_from": "the Materials Project"}, {"formula": "Pt", "share_of_atoms": 0.143}], "energy_above_that_mixture_meV_per_atom": 13}, "notes_on_the_results": {"notes": ["No lower state came from starting with parallel or opposed spins."]}, "run_times": {"relaxation_and_ground_state": ["The learned potential PET-MAD, first guess at the structure, which DFT may not use (7 atoms): 12 s on 4 vCPUs (AMD EPYC).", "r²SCAN single point, 10 runs (7 atoms): from 11 s (288 k-points, light settings) to 27 s (750 k-points) on 4 vCPUs (AMD EPYC), summing to 2.8 min.", "r²SCAN single point, 4 runs (14 atoms, spin-polarised, light settings): from 14 s (160 k-points) to 21 s (162 k-points) on 16 vCPUs (AMD EPYC), summing to 65 s.", "r²SCAN relaxation (7 atoms, 324 k-points, 6 steps): 13 s on 16 vCPUs (AMD EPYC).", "r²SCAN single point with band energies (7 atoms, 400 k-points, bands at 497 k-points): 19 s on 16 vCPUs (AMD EPYC).", "r²SCAN single point with density of states (7 atoms, 192 k-points, 1,536-point k-mesh for the density of states): 8 s on 16 vCPUs (AMD EPYC).", "r²SCAN+SOC single point with density of states (7 atoms, 192 k-points, 1,536-point k-mesh for the density of states): 31 s on 16 vCPUs (AMD EPYC).", "Together these used 48 vCPU-minutes."]}}